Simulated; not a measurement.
{"formula": "BaLaGaO4", "space_group": "P2_12_12_1", "property": "large polarons", "method": {"name": "r²SCAN, by Fröhlich's model and Feynman's solution of it, from the band masses, the Born charges and the vibrations at Γ", "program": "dft", "known_error": "In our tests on six simple semiconductors and halides, the electrons' coupling lay within 20% of the value that follows from measurements in five (listed by Devreese, arXiv:cond-mat/0004497) and was half of it in CuCl (whose measured phonon we took from memory), and holes, edges of d or f bands and compounds of Pb, Bi or Po weren't tested."}, "notes": ["Masses are in electron masses, at the polar phonons' energy from each band edge, and α is the Fröhlich coupling. The model leaves out short-range forces, which can trap a carrier whatever its α.", "Here k is in the reciprocal vectors of the cell that is given.", "The remaining notes are on the crystal's structure and ground state.", "The gap in r²SCAN is typically 20 to 30% too narrow, by our tests."], "structure": {"cell": {"a": 5.913, "b": 7.264, "c": 10.011}, "sites": [["Ba", "4a", 0.0096, 0.0812, 0.4206], ["La", "4a", 0.0146, 0.2469, 0.7997], ["Ga", "4a", 0.0143, 0.5317, 0.4158], ["O", "4a", 0.0016, 0.4007, 0.5746], ["O", "4a", 0.1474, 0.7516, 0.4633], ["O", "4a", 0.2416, 0.4421, 0.3044], ["O", "4a", 0.2456, 0.9879, 0.1808]], "relaxed_in": "r²SCAN", "starting_structure": "a measured one from the Crystallography Open Database"}, "values": {"electron_frohlich_coupling": 2.78, "electron_polaron_binding_meV": 152, "electron_polaron_mass_m_e": 1.8, "hole_frohlich_coupling": null, "hole_polaron_binding_meV": null, "hole_polaron_mass_m_e": null, "mean_longitudinal_polar_phonon_meV": 53}, "ground_state": {"method": "r²SCAN", "program": "dft", "energy_above_hull_meV_per_atom": 0, "magnetic_order": "none"}, "notes_on_the_results": {"notes": ["ε∞ is 4.04 and ε₀ is 21.4, and 1/ε∞ − 1/ε₀, as a mean over directions, is 0.201. The longitudinal polar modes that screen most lie between 28 and 84 meV.", "Electrons, at Γ: the conductivity mass is 0.99, and α uses ⟨√m⟩² = 0.70. Summed over the polar modes, α is 2.78, and with a mean phonon of 53 meV the length √(ħ/2mω) is 10.2 Å. The polaron is bound by 152 meV, and its mass is 1.8.", "Holes, at a point near k = (0.07, 0, 0): the conductivity mass is 3.2, and α uses ⟨√m⟩² = 3.3. Summed over the polar modes, α is 6.08, and with a mean phonon of 53 meV the length √(ħ/2mω) is 4.7 Å. The polaron is bound by 359 meV, and its mass is 29. With the band's anisotropy, the coupling adds to the polaron's mass, to first order, as α = 6.96 would in a round band. By direction and band, the masses run from about 0.91 to 6.9 or more, so one mass stands for them only roughly. The polaron's binding and mass are unsure, since so strongly coupled a carrier may well trap itself and hop, which a large polaron's model doesn't describe. None of these numbers for the holes counts as a value, since in r²SCAN another valley at the zone-boundary point k = (0.5, 0, 0.5), or a flat stretch of the band, lies within 0.05 eV of their edge, and the model leaves that out.", "Each band within 0.12 eV of an edge is calculated out to 0.4 Å⁻¹ from it, and interpolated smoothly between the calculated directions. The conductivity mass is from the carriers' mean squared speed in those bands, by Boltzmann's weights. Their kT is set to two fifths of the phonons' energy, so that a parabolic band's current would be carried at that energy.", "For the coupling and the range of masses, a band is taken as a parabola in each direction, which understates α and the polaron's mass where it flattens further out. Where it doesn't reach the phonons' energy, the parabola is fitted where it comes nearest to that, and is rough. In the coupling, a split-off band counts by its Boltzmann factor at 300 K, or is left out if it's over 0.04 eV away and flat in some direction. A polaron's mass is the conductivity mass times the factor that Feynman's whole solution gives for the ellipsoid that best fits its band."]}, "run_times": {"this_property": ["r²SCAN DFPT Γ-point phonons, permittivity and Born charges with their ground state (28 atoms, 24 k-points, further k-points of its own for the field's response): 3.9 min on 16 vCPUs (Intel Xeon).", "r²SCAN single point with band energies, 4 runs (28 atoms, 24 k-points): from 13 s (bands at 14 k-points) to 60 s (bands at 99 k-points) on 16 vCPUs (AMD EPYC), summing to 2.0 min.", "r²SCAN single point with band energies, 2 runs (28 atoms, 24 k-points): 23 s (bands at 1 k-point) and 24 s (bands at 4 k-points) on 4 vCPUs (AMD EPYC).", "Together these used 98 vCPU-minutes."]}}